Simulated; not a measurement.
{"formula": "HgZnS2", "space_group": "I-42d", "property": "infrared spectrum", "method": {"name": "r²SCAN, from the harmonic vibrations at Γ and the Born charges", "program": "dft", "known_error": "In our tests of r²SCAN on 200 measured infrared and Raman lines of 41 crystals, half of the frequencies were within 1.6% and nine in ten within 7%, soft ones worst, but no intensity was compared with a measurement."}, "notes": ["By symmetry, the optical modes are A1 + 3B1, seen in Raman spectra alone; 3B2 + 6E, seen in both Raman and infrared spectra; and 2A2, seen in neither.", "Only a few kinds of bond are examined in naming a mode's motion, so it may also stretch others.", "The lines are at their harmonic, transverse frequencies. Stability away from Γ wasn't calculated. Intensities are areas, averaged over directions and for a mole of the formula as it's written. A relative one has the largest as 100, and is null where symmetry forbids the line. Brackets give the direction of the field that is absorbed. Only the main shares of the kinetic energy are given.", "The values leave out spin–orbit coupling."], "caution": "The crystal's structure or ground state is in some doubt; see the notes after the results.", "structure": {"cell": {"a": 5.684, "c": 11.142}, "sites": [["Hg", "4a", 0, 0, 0], ["Zn", "4b", 0, 0, 0.5], ["S", "8d", 0.2844, 0.25, 0.125]], "relaxed_in": "r²SCAN", "starting_structure": "a calculated one from the Alexandria database"}, "values": {"infrared_active_lines": 9, "strongest_line_cm-1": 226, "its_intensity_km_per_mol": 711, "total_intensity_km_per_mol": 1318, "highest_polar_longitudinal_frequency_cm-1": 330, "lines": [{"frequency_cm-1": 36, "symmetry": "E (⊥ c)", "relative_intensity": 0, "raman_active": true, "kinetic_energy": "Hg 88%"}, {"frequency_cm-1": 46, "symmetry": "B2 (∥ c)", "relative_intensity": 3, "raman_active": true, "kinetic_energy": "Zn 47%, Hg 35%, S 18%"}, {"frequency_cm-1": 47, "symmetry": "B1", "relative_intensity": null, "raman_active": true, "kinetic_energy": "Hg 86%"}, {"frequency_cm-1": 83, "symmetry": "E (⊥ c)", "relative_intensity": 4, "raman_active": true, "kinetic_energy": "Zn 60%, Hg 24%, S 16%"}, {"frequency_cm-1": 147, "symmetry": "E (⊥ c)", "relative_intensity": 4, "raman_active": true, "kinetic_energy": "Zn 68%, Hg 20%"}, {"frequency_cm-1": 169, "symmetry": "B1", "relative_intensity": null, "raman_active": true, "kinetic_energy": "Zn 81%"}, {"frequency_cm-1": 212, "symmetry": "B2 (∥ c)", "relative_intensity": 50, "raman_active": true, "kinetic_energy": "S 77%, Zn 20%"}, {"frequency_cm-1": 226, "symmetry": "E (⊥ c)", "relative_intensity": 100, "raman_active": true, "kinetic_energy": "S 72%, Zn 24%"}, {"frequency_cm-1": 265, "symmetry": "E (⊥ c)", "relative_intensity": 12, "raman_active": true, "kinetic_energy": "S 87%"}, {"frequency_cm-1": 273, "symmetry": "A2", "relative_intensity": null, "raman_active": false, "kinetic_energy": "S 100%"}, {"frequency_cm-1": 282, "symmetry": "A1", "relative_intensity": null, "raman_active": true, "kinetic_energy": "S 100%"}, {"frequency_cm-1": 301, "symmetry": "B1", "relative_intensity": null, "raman_active": true, "kinetic_energy": "S 90%", "motion": "stretches Zn–S"}, {"frequency_cm-1": 306, "symmetry": "E (⊥ c)", "relative_intensity": 4, "raman_active": true, "kinetic_energy": "S 86%", "motion": "stretches Zn–S"}, {"frequency_cm-1": 310, "symmetry": "A2", "relative_intensity": null, "raman_active": false, "kinetic_energy": "S 100%", "motion": "stretches Zn–S"}, {"frequency_cm-1": 316, "symmetry": "B2 (∥ c)", "relative_intensity": 8, "raman_active": true, "kinetic_energy": "S 86%", "motion": "stretches Zn–S"}]}, "ground_state": {"method": "r²SCAN", "program": "dft", "energy_above_hull_meV_per_atom": 22, "magnetic_order": "none"}, "notes_on_the_results": {"notes": ["The Born charges, as means over directions and each element's atoms, are 2.62 for Hg, 2.10 for Zn and −2.36 for S.", "The remaining notes are on the crystal's structure and ground state.", "Without spin–orbit coupling, a narrow gap in r²SCAN of a compound of Sb, Te, Hg or Tl can be too wide as well as too narrow."]}, "run_times": {"this_property": ["r²SCAN DFPT Γ-point phonons, permittivity and Born charges with their ground state (8 atoms, 147 k-points, 8×8×8 k-mesh for the density and further k-points of its own for the field's response): 47 s on 16 vCPUs (AMD EPYC)."]}}